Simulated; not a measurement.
{"what": "Modifying a surface, as before an etch: added HCl, on a rearranged form of amorphous Si₃N₄ with NH₂ and NH", "coverage": "8 HCl molecules in the cell, which is 6.9 per nm²", "series": "The coverage changes, through 1, 2, 4, 6 and 8 in the cell.", "method": "Plane-wave PAW DFT in our DFT code, with a smooth cutoff centred on 570 eV, a Γ-centred 2×2 mesh, a dipole correction, and Gaussian smearing of 0.02 eV, extrapolated to zero. Slabs and gases were relaxed in r²SCAN+rVV10. RPBE, rev-vdW-DF2 and HSE06 are single points on the r²SCAN+rVV10 structures and lattice, and of those only rev-vdW-DF2 has dispersion. The cell keeps the untreated lattice, so a modified layer can be strained. Energies have no zero-point, thermal or spin–orbit terms, and none is a barrier. Each slab's energy had a search for lower electronic states, spin-polarised ones included (a lighter one in HSE06). Each gas is the lowest of a few shapes, in each functional's own lowest spin, which needn't be the measured ground state.", "starting_surface": "H₂₈N₄₆Si₃₁, over 116.4 Å². The slab was cut from a glass that learned NEP potentials quenched from the melt, and that r²SCAN+rVV10 relaxed to zero stress. Its lower part is held, and the cut bonds there are capped with H. The learned PET-MAD-S 1.6 annealed both the glass and the slab's top, and r²SCAN+rVV10 then chose among several forms. This is one patch of 1.2 nm² of one glass, whose sites differ from each other and from other patches'. Its top has tetrahedra that share an edge, which may be unusually reactive. All that, and any count in its name, describes the surface as it was first made. A further search with nothing added, on learned potentials and then in DFT, found a rearranged form, which is the start here. Its energy against the first, in eV a cell, is -2.94 in r²SCAN+rVV10, -3.68 in RPBE and -2.88 in rev-vdW-DF2. Back bonds broken: 8 Si–N. New ones: 6 Si–N. It has 4 more NH and 2 fewer NH₂. Pairs of tetrahedra that share an edge, which may be unusually reactive: 7, against 5 at first. Atoms other than H, N, O, S and halogens that lie over 1.2 Å from the first places that they best match: 5 Si (up to 2.5 Å; 2 lifted, by up to 2.4). Its top, from which heights count, lies 0.6 Å above the first form's. A real surface needn't have this form.", "search": "Basin hopping with short anneals, on the learned potentials PET-MAD-XS and PET-MAD-S (1.6), which have no spin, tried 10,923 structures, with the added atoms on the surface, in its bonds and beneath it. From the lowest, 200 more were tried on another learned potential. The lowest from a search that began on the surface as it was first made was a start and a candidate too. The lowest structures at a neighbouring coverage (after a further search) and with other added elements were also tried here, first on a learned potential. The structure shown was missed by this coverage's own search, and found by a further search from a neighbouring coverage's lowest. The surface's own atoms could move, but none was added or lost. A structure didn't count if a molecule had come off (but for a hydride that hydrogen bonds hold), if two like added atoms had bonded, if one lay among the held atoms, or if it stood over 6 Å above the starting top. DFT calculated 29 of them and relaxed 19, with PET-MAD-S choosing the optimiser's steps. The lowest in this cell needn't be the real surface's form, nor one that it can reach.", "known_errors": "This surface's values haven't been checked against measurements. On elemental metals, r²SCAN+rVV10 overbound 14 measured adatoms by a mean 12% of their bonds (0.41 eV), and RPBE erred by 5%. Against nine measured enthalpies of reactions among main-group gases, the bare electronic energies were off by a mean 2% (0.16 eV) in r²SCAN+rVV10, 8% in RPBE, 5% in rev-vdW-DF2 and 2% in HSE06. Against four of tungsten's fluorides, which also lack spin–orbit coupling, r²SCAN+rVV10 overbound by a mean 7% (0.9 eV). Removal energies haven't been checked against measurements, and aren't etch rates. They can jump by several eV between coverages, with how well the hole heals. Of about 1,600 whose remaining atoms another calculation also reached, a fifth were over 10% lower with the rest in its lowest known form. RPBE's removal energies can be far below the others'. In one test each on Si, TiN and HfO₂, relaxing the slabs in RPBE at its own volume raised them by 1, 5 and 19% (up to 0.65 eV), which closed under a fifth of that difference. A second search, twice as hard and from another seed, ended over 0.05 eV a cell above or below the first in 3 of 78 plain overlayers, and in 33 of 76 rebuilt layers. Those 33 differed by a median 3% of the mean reaction energy (0.04 eV), and four by over 10%. On the same structures and one k-point, VASP differed from our DFT code by a mean 0.7% in both 173 reaction energies (0.01 eV) and 100 removal energies (0.03 eV). Lower structures can still have been missed. A rebuilt layer's shift of levels depends on the structure that its search ended in, which all the methods share. In 76 such layers a second search moved it by a mean 22% (0.24 eV) in r²SCAN+rVV10, and by up to 2 eV, with a change of sign. It moved 78 plain overlayers' shifts by a mean 4%, and seven of those by 0.05 to 0.5 eV.", "lowest_structure_in_r²SCAN+rVV10": "Back bonds broken in the cell: 6 (3 of them to the starting surface's bridging OH, NHₓ or F). Added atoms that lie beneath a neighbour, other than H on N, O or a halogen: 0. Atoms other than H, N, O, S and halogens that lie over 1.2 Å from the starting places that they best match: 2 Si (up to 2.6 Å). Still whole: 0 of the 8 HCl. New bonds among the surface's own atoms: 2 Si–N. New bonds to the starting surface's terminal groups aren't counted, though those can take part. Formed, and still on the surface: 2 NH₃ (2 bonded to an atom of the surface) and 1 NH₄⁺.", "reaction_energies_eV (negative is downhill)": [{"reaction": "HCl(g) → HCl(surface, split or whole)", "mean_from_the_starting_surface": {"r²SCAN+rVV10": -1.23, "RPBE": -0.66, "rev-vdW-DF2": -1.12, "HSE06": -0.98}, "methods_on_its_sign": "they agree", "mean_from_6_to_8_in_the_cell": {"r²SCAN+rVV10": -0.85, "RPBE": -0.47, "rev-vdW-DF2": -0.78, "HSE06": -0.65}}], "taking_off_an_atom": {"about": "The energy to take one atom of the surface into the gas, alone or with ligands from within 5 Å. PET-MAD-S ranked up to 12 unlike atoms that have enough within that reach, mostly with only their own and the nearest others, and DFT relaxed what the easiest of those left behind. That had no further search, so each value is an upper bound on its reaction's energy in this cell. A lone atom was taken from a modified site. Bonds and moves are net changes, since a like atom can drop into the hole. Only these products were tried.", "from_this_surface": [{"leaves_as": "SiCl₄(g)", "its_unpaired_electrons_in_r²SCAN+rVV10": 0, "energy_eV": {"r²SCAN+rVV10": 2.72, "RPBE": 0.99, "rev-vdW-DF2": 2.49, "HSE06": 1.91}, "methods_on_the_sign": "they agree", "bonds_cut": {"Si–N": 2}, "its_ligands": "It had 2 of its 4 ligands, and took 2 from other atoms.", "atoms_tried": 2, "largest_move_of_the_rest_Å": 6.49}, {"leaves_as": "NH₃(g)", "its_unpaired_electrons_in_r²SCAN+rVV10": 0, "energy_eV": {"r²SCAN+rVV10": 1.14, "RPBE": 0.64, "rev-vdW-DF2": 1.09, "HSE06": 0.94}, "methods_on_the_sign": "they agree", "bonds_cut": {"Si–N": 1}, "net_bonds_gained_by_the_rest": {"Si–Cl": 1}, "its_ligands": "It had 3 of its 3 ligands already.", "atoms_tried": 6, "largest_move_of_the_rest_Å": 4.4}]}, "the_modified_layer": {"about": "All in r²SCAN+rVV10, as means over each group. For the surface's own atoms, two numbers are the values before and after the modification. Bonds are judged by distance. A back bond joins two of the starting surface's atoms, other than H and terminal groups, and counts as broken once it's 25% longer or another atom has gone into it. ICOHP (more negative for a stronger covalent bond, and not a bond energy) and the bond order ICOBI come from our DFT code's own, still provisional projection, and compare only between bonds of the same elements. Bader's charges are left out where their basins are in doubt. Löwdin's depend on the projection, and show only trends.", "added_atoms": [{"atoms": "5 Cl, bonded to 1 Si", "height_over_those_Å": 1.45, "Bader_charge_e": -0.79, "Löwdin_charge_e": -0.24, "Cl–Si": {"length_Å": 2.068, "range_Å": [2.05, 2.1], "ICOHP_eV": -7.33, "ICOBI": 0.83}}, {"atoms": "3 Cl, held by hydrogen bonds alone", "Bader_charge_e": -0.76, "Löwdin_charge_e": -0.61}, {"atoms": "8 H, bonded to 1 N", "height_over_those_Å": 0.14, "Bader_charge_e": 0.45, "Löwdin_charge_e": 0.33, "H–N": {"length_Å": 1.029, "ICOHP_eV": -8.67, "ICOBI": 0.8}}], "lowest_and_highest_added_atom_over_the_starting_top_Å": [-5.08, 2.19], "mean_distance_to_the_nearest_like_added_atom_Å": {"H": 2.17, "Cl": 3.42}, "the_surface's_atoms": [{"atoms": "4 N, bonded to 1 H of the added atoms", "rise_Å": 0.19, "Bader_charge_e": [-2.28, -1.9], "change_of_Löwdin_charge_e": 0.12, "back_bonds_an_atom": {"before": 2.8, "kept": 1.8, "broken": 1.0}, "kept_back_bonds": {"to": "Si", "length_Å": [1.77, 1.723], "ICOHP_eV": [-7.79, -8.19], "ICOBI": [0.792, 0.801]}}, {"atoms": "1 N, bonded to 2 H of the added atoms", "rise_Å": -0.15, "Bader_charge_e": [-1.98, -1.47], "change_of_Löwdin_charge_e": 0.28, "back_bonds_an_atom": {"before": 2.0, "kept": 1.0, "broken": 1.0}, "kept_back_bonds": {"to": "Si", "length_Å": [1.747, 1.826], "ICOHP_eV": [-7.71, -6.24], "ICOBI": [0.801, 0.599]}}, {"atoms": "1 lifted N, bonded to 2 H of the added atoms", "rise_Å": 2.38, "Bader_charge_e": [-1.58, -1.11], "change_of_Löwdin_charge_e": 0.34}, {"atoms": "3 Si, bonded to 1 Cl of the added atoms", "rise_Å": 0.58, "Bader_charge_e": [3.18, 3.18], "change_of_Löwdin_charge_e": -0.05, "back_bonds_an_atom": {"before": 3.7, "kept": 2.3, "broken": 1.3, "new": {"N": 0.3}}, "kept_back_bonds": {"to": "N", "length_Å": [1.75, 1.715], "ICOHP_eV": [-7.98, -8.18], "ICOBI": [0.801, 0.804]}}, {"atoms": "1 Si, bonded to 2 Cl of the added atoms", "rise_Å": 0.9, "Bader_charge_e": [3.21, 3.13], "change_of_Löwdin_charge_e": -0.19, "back_bonds_an_atom": {"before": 3.0, "kept": 2.0, "broken": 1.0}, "kept_back_bonds": {"to": "N", "length_Å": [1.727, 1.704], "ICOHP_eV": [-8.12, -8.3], "ICOBI": [0.788, 0.859]}}], "broken_back_bonds_in_the_cell": 6, "held_by_hydrogen_bonds_alone": {"NH₄⁺": 1, "Cl⁻": 3}}, "levels_eV": {"about": "The edges are the highest filled and lowest empty levels on the mesh, from the vacuum over the top face. The whole slab's are often states of its untreated back, so the upper half's take only levels with a third or more of their weight above about the starting slab's middle, and can jump by 1 eV or more as a level crosses that share. They are a thin slab's, which may be surface states, and aren't the bulk's ionisation energy or electron affinity.", "edges": {"r²SCAN+rVV10": {"before": {"whole_slab": [-4.54, -0.8], "upper_half": [-4.82, -0.8]}, "after": {"whole_slab": [-6.44, -1.86], "upper_half": [-6.64, -1.81]}}, "HSE06": {"before": {"whole_slab": [-5.15, -0.81], "upper_half": [-5.43, -0.81]}, "after": {"whole_slab": [-7.1, -1.84], "upper_half": [-7.26, -1.61]}}}, "rise_of_the_vacuum_level_over_the_held_atoms'_potential": {"r²SCAN+rVV10": 1.83, "RPBE": 1.81, "rev-vdW-DF2": 1.75, "HSE06": 1.87}}, "other_structures": {"others_that_r²SCAN+rVV10_relaxed_to_within_0.01_to_0.2_eV_a_cell": 3, "some_with_other_sites_or_bonds (which needn't be the next lowest)": [{"r²SCAN+rVV10_energy_above_this_one_eV_a_cell": 0.45, "added_atoms": "8 H bonded to 1 N; 5 Cl bonded to 1 Si; 3 Cl held by hydrogen bonds alone. Broken bonds of the surface's own: 2."}, {"r²SCAN+rVV10_energy_above_this_one_eV_a_cell": 0.79, "added_atoms": "8 H bonded to 1 N; 5 Cl bonded to 1 Si; 3 Cl held by hydrogen bonds alone. Broken bonds of the surface's own: 12. New ones: 6."}, {"r²SCAN+rVV10_energy_above_this_one_eV_a_cell": 0.83, "added_atoms": "8 H bonded to 1 N; 4 Cl bonded to 1 Si; 4 Cl held by hydrogen bonds alone. Broken bonds of the surface's own: 2."}]}, "structure": {"about": "Relaxed in r²SCAN+rVV10, in Cartesian Å, and without its 25 deepest atoms.", "cell": [[10.728, 0.0, 0.0], [0.593, 10.854, 0.0], [0.0, 0.0, 29.0]], "added": ["H 5.13 4.68 14.32", "Cl 4.36 1.32 14.15", "H 5.43 4.12 12.75", "Cl 3.02 9.70 12.58", "Cl 7.43 1.86 12.15", "Cl 10.84 3.62 11.99", "H 1.87 2.43 11.91", "Cl 8.40 9.66 11.69", "Cl 4.89 4.01 10.78", "Cl 0.71 8.09 10.67", "H 2.98 4.89 10.42", "Cl 6.89 6.88 10.30", "H 1.85 6.09 10.13", "H 8.71 9.56 9.11", "H 1.60 2.10 8.68", "H 9.31 9.58 7.04"], "others": ["H 5.19 2.98 13.99", "H 6.60 3.99 13.96", "N 5.61 3.96 13.77", "H 3.20 1.61 12.60", "H 5.35 10.75 11.75", "N 2.63 1.74 11.70", "H 10.69 1.40 11.54", "H 10.91 10.65 11.22", "Si 1.90 0.19 11.13", "N 0.25 0.54 11.05", "H 3.27 2.22 11.04", "N 5.16 0.14 10.84", "Si 6.83 0.41 10.84", "H 1.36 4.64 10.80", "H 9.18 3.40 10.38", "H 7.56 3.60 10.13", "N 2.01 5.08 10.10", "H 5.80 8.62 9.69", "N 8.44 3.35 9.68", "N 3.22 10.59 9.65", "Si 4.93 10.65 9.38", "N 7.29 0.67 9.20", "H 10.39 1.17 9.14", "H 8.66 5.09 9.00", "N 5.50 9.09 8.84", "N 9.07 8.66 8.79", "Si 10.75 8.49 8.73", "Si 8.36 1.99 8.67", "N 2.39 2.75 8.64", "Si 7.99 7.34 8.59", "H 5.14 3.84 8.45", "Si 1.77 4.34 8.45", "N 8.84 5.92 8.43", "Si 2.53 9.77 8.30", "N 9.93 1.47 8.26", "N 0.84 9.90 8.22", "N 4.71 1.00 8.18", "N 3.09 8.11 8.11", "H 10.36 3.49 8.07", "N 10.92 4.33 7.94", "N 0.49 7.17 7.76", "Si 4.79 7.97 7.69", "Si 6.36 0.86 7.68", "Si 3.70 2.28 7.59", "N 4.69 3.65 7.55", "Si 10.20 5.80 7.44", "N 2.52 5.46 7.37", "N 7.41 2.19 7.26", "N 5.11 6.30 7.26", "Si 2.08 7.12 7.12", "N 7.19 7.61 7.12", "Si 10.33 0.28 7.04", "N 3.02 10.46 6.84", "Si 4.07 5.06 6.84", "N 9.76 10.16 6.33", "N 7.06 10.64 6.33", "Si 6.50 6.24 6.22", "N 5.03 8.76 6.14", "Si 6.73 8.98 6.13", "N 3.02 2.18 5.99", "N 7.30 4.74 5.92", "Si 7.46 3.03 5.79", "N 9.85 5.95 5.78", "N 0.39 1.15 5.66", "Si 3.49 9.26 5.64", "Si 2.10 0.75 5.63", "N 2.37 7.85 5.54", "N 3.94 4.81 5.14", "N 9.09 3.27 4.99", "Si 8.70 4.95 4.91", "N 7.90 8.59 4.90", "N 6.38 2.14 4.84", "Si 9.29 9.66 4.78", "Si 2.89 3.43 4.77", "Si 6.70 0.46 4.71", "N 6.18 6.62 4.52", "Si 10.62 2.41 4.50", "N 3.26 10.44 4.43", "Si 10.28 6.88 4.40", "N 1.19 3.55 4.28"]}, "run_times": ["r²SCAN+rVV10 relaxation of the starting surface in our DFT code, with other functionals' single points, 2 runs (105 atoms): 274 to 1,083 s each on 16 vCPUs (AMD EPYC).", "r²SCAN+rVV10 relaxations of a gas in our DFT code, with other functionals' single points, 3 runs (2 to 5 atoms): 56 to 291 s each on 8 vCPUs (AMD EPYC).", "relaxations with the treatment undone, on the learned potential PET-MAD-S (1.6): 63 s on 16 vCPUs (AMD EPYC 9755).", "HSE06 single points in our DFT code, from r²SCAN+rVV10's states, 2 runs (105 to 121 atoms): 25 to 58 s each on one H100.", "basin hopping on the learned potentials PET-MAD-XS and PET-MAD-S (1.6), 5 runs (121 atoms): 2,871 to 6,257 s each on 16 vCPUs (AMD EPYC, Intel Xeon).", "random changes to structures, with no calculation: 9 s on 4 vCPUs (AMD EPYC).", "relaxations with a learned potential, and not DFT, 7 runs (121 atoms): 2 to 15 s each on one shared H100.", "r²SCAN+rVV10 relaxations of a coverage's candidates in our DFT code, with other functionals' single points, 3 runs (121 atoms): 976 to 3,399 s each on 16 vCPUs (AMD EPYC 9755).", "r²SCAN+rVV10 relaxations of the surfaces that products leave behind, in our DFT code, with other functionals' single points (117 atoms): 1,930 s on 16 vCPUs (AMD EPYC 9755)."]}